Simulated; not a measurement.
{"formula": "Ta2VS6", "space_group": "C2/m", "property": "electric field gradients and quadrupole couplings", "method": {"name": "r²SCAN+rVV10", "program": "dft", "known_error": "In our tests on 74 crystals, none a known magnet or with a U, 83 quadrupole couplings lay typically 10% from the measured ones, but small ones can be far off, and in four salts with nearly degenerate d orbitals Fe's Mössbauer splittings were mostly 1.6 to 3 times too large."}, "notes": ["The gradients are for atoms at rest. Vzz is the tensor's principal value of largest size. A coupling is the size of eQVzz/h, for the isotope's tabulated quadrupole moment Q (Stone, IAEA, INDC(NDS)-0833, 2021). A site's number counts its element's sites in the structure's order.", "Spin–orbit coupling is left out, which can move the gradients at and beside Ta. In our tests it moved some heavy elements' by next to nothing, and Bi's in Bi₂Se₃ by over half.", "The gradients are those of the magnetic state, whose order, uneven filling of the orbitals or slight distortion can give a site a gradient or an asymmetry that the structure's symmetry forbids. Where it makes a site's atoms differ, the largest is given. An NQR line leaves out the hyperfine field of that order, which would split it.", "The remaining notes are on the crystal's structure and ground state.", "Without a U, r²SCAN+rVV10 can turn an insulating sulfide or selenide with moments into a metal, as r²SCAN did GaV₄S₈ in our tests, though most such metals had no gap in HSE06 either.", "r²SCAN+rVV10 can give a metal moments that are too large, or that the real one lacks, and can choose the wrong order."], "caution": "Some of these results are doubtful; see the notes after them.", "structure": {"cell": {"a": 15.62, "b": 3.401, "c": 7.135, "beta": 107.85}, "sites": [["Ta", "4i", 0.3484, 0, 0.6828], ["V", "2a", 0, 0, 0], ["S", "4i", 0.1634, 0, 0.0817], ["S", "4i", 0.1718, 0, 0.5768], ["S", "4i", 0.5034, 0, 0.754]], "relaxed_in": "r²SCAN+rVV10", "starting_structure": "a calculated one from the Alexandria database"}, "values": {"sites": {"Ta": {"Vzz_1e21_V_per_m2": -11.8, "asymmetry": 0.06, "isotope": "181Ta", "quadrupole_coupling_size_MHz": 907, "highest_NQR_line_MHz": 194}, "V": {"Vzz_1e21_V_per_m2": -2.68, "asymmetry": 0.02, "Vzz_axis": "at 45° to its shortest bond (to S)", "isotope": "51V", "quadrupole_coupling_size_MHz": 3.37, "highest_NQR_line_MHz": 0.721}, "S1": {"Vzz_1e21_V_per_m2": 2.57, "asymmetry": 0.89, "isotope": "33S", "quadrupole_coupling_size_MHz": 4.31, "highest_NQR_line_MHz": 2.42}, "S2": {"Vzz_1e21_V_per_m2": -1.47, "asymmetry": 0.71, "isotope": "33S", "quadrupole_coupling_size_MHz": 2.47, "highest_NQR_line_MHz": 1.33}, "S3": {"Vzz_1e21_V_per_m2": -4.76, "asymmetry": 0.19, "isotope": "33S", "quadrupole_coupling_size_MHz": 7.99, "highest_NQR_line_MHz": 4.02}}}, "ground_state": {"method": "r²SCAN+rVV10", "program": "dft", "energy_above_hull_meV_per_atom": 0, "magnetic_order": "antiferromagnetic"}, "notes_on_the_results": {"notes": ["By Löwdin's projections, V's d orbitals hold 3.78 electrons, and dxy + dx²−y² − (dxz + dyz)/2 − dz² is −0.07, with z along the axis of Vzz. These counts move charge from anions to cations, so they compare only between sites with like neighbours, and to about 0.03 electron. A positive imbalance makes Vzz more positive, but uneven p orbitals, which aren't counted, often outweigh it.", "At Ta, S1, S2 and S3, a coarser mesh of k-points may change the gradient by up to a quarter, or by 0.04 × 10²¹ V/m² where it is small.", "Where the asymmetry is near 1, Vzz's sign and axis say little.", "The remaining notes are on the crystal's structure and ground state.", "In its magnetic order, a distortion shifts atoms by up to 0.01 Å, which is averaged out in the structure that is given."]}, "run_times": {"this_property": ["r²SCAN+rVV10 single point with electric field gradients, 2 runs (18 atoms, spin-polarised): 54 s (280 k-points) and 73 s (560 k-points) on 16 vCPUs (AMD EPYC).", "r²SCAN+rVV10 single point (18 atoms, 320 k-points, spin-polarised): 2.0 min on 16 vCPUs (Intel Xeon).", "Together these used 65 vCPU-minutes."]}}